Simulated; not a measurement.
{"formula": "La2RhPtIn4", "space_group": "Amm2", "property": "optical response and colour of a metal", "method": {"name": "r²SCAN", "program": "dft", "known_error": "In our tests on 21 metals, its reflectance near 633 nm missed the measured one by 4 percentage points in the median, but by 19 to 28 in copper, TiN and AuAl₂, and in an earlier test by 38 in VN."}, "notes": ["The spectrum is that of independent particles, without local fields or spin–orbit coupling. The free electrons' damping isn't calculated, but taken as 0.1 eV. The transitions between bands are smeared by 0.1 eV, and their lifetimes, which would smooth peaks and dips, are left out.", "A reflectance is a flat surface's at normal incidence, and the colour is that of its mirror reflection in daylight. They and ε are means over polarisations. The film is free-standing and has that mean ε, and the sunlight is AM1.5G. The sphere is far smaller than the wavelength, and a value for a range is a mean over photon energy.", "r²SCAN misplaces the f levels of La, so the transitions from or to them are unreliable.", "The lowest plasmon is taken as the first energy at which ε₁ rises through zero with an ε₂ under 2, or under 5 if that zero is sharp. The strongest peak of energy loss can lie far higher. Over 8 eV ε₁ often grazes zero, so the plasmon can be many eV wide, and another zero could have counted. Its energy hasn't been tested against measurement."], "values": {"unscreened_plasma_energy_of_free_electrons_eV": 3.36, "least_unscreened_plasma_energy_over_polarisations_eV": 3.21, "polarisation_of_plasmon_and_onset": "none, as they are those of the mean ε", "lowest_plasmon_eV": 12.44, "interband_onset_eV": null, "reflectance_percent": {"450 nm": 53, "550 nm": 53, "633 nm": 54, "650 nm": 54}, "permittivity_at_633_nm": {"ε1": 3.4, "ε2": 23}, "interband_ε2": {"0.5 eV": 67, "0.75 eV": 30, "1 eV": 20, "1.25 eV": 22, "1.5 eV": 22, "2 eV": 23, "3 eV": 14, "5 eV": 7.8}, "colour_CIELAB": {"L*": 78, "a*": 1, "b*": 0, "C*": 1}, "sunlight_absorbed_by_an_opaque_piece_percent": 45, "daylight_through_a_10_nm_film_percent": 22, "width_of_hyperbolic_range_eV": 0.0, "absorption_of_a_small_sphere_in_water_um2_per_um3": {"400 to 700 nm": 14, "700 to 1350 nm": 5.8}, "mean_interband_ε2_from_800_to_2500_nm": 29}, "structure": {"cell": {"a": 7.845, "b": 4.576, "c": 10.491}, "sites": [["La", "2a", 0, 0, 0], ["La", "2b", 0.5, 0, 0.1341], ["Rh", "2a", 0, 0, 0.2662], ["Pt", "2b", 0.5, 0, 0.8499], ["In", "4c", 0.1967, 0, 0.71], ["In", "4c", 0.2983, 0, 0.4174]], "relaxed_in": "r²SCAN", "starting_structure": "a calculated one from the Open Quantum Materials Database"}, "ground_state": {"method": "r²SCAN", "program": "dft", "energy_above_hull_meV_per_atom": 16, "magnetic_order": "none"}, "notes_on_the_results": {"notes": ["The free electrons' plasma energy is 3.36 eV (3.2 along a, 3.5 along b and 3.4 along c). The mean ε₁ first rises through zero at 1.01 eV, but with an ε₂ of 21 that is too damped to count as a plasmon. The lowest zero that is sharp, or has little loss, is the plasmon at 12.44 eV.", "The mean ε₂ of the transitions between bands is already over 1 at 0.3 eV, the lowest energy that is looked at, so no onset is given. A clear window, in which it stays under 1 just above the plasmon, is looked for only where the plasmon lies under 5 eV.", "At 633 nm, by axis, ε is 3.9 + 18i along a, −1.7 + 22i along b and 8.1 + 30i along c. Depending on the polarisation, it reflects 49% along a, 56% along b and 57% along c, a contrast of 8 points.", "The absorption of a small sphere of it in water has no strong, clear peak between 0.5 and 5 eV, but rises to 68 μm² per μm³ by 5 eV. The sphere's plasmon needs ε₁ near −3.5 and a small ε₂.", "From 1.88 eV to 3.24 eV, ε₁ is negative for one polarisation and positive for another, and that is the widest of several such stretches. But to count as hyperbolic it has to be larger in size than ε₂ in both, and no such range is 0.05 eV wide. Within that stretch it comes nearest at 2.55 eV, where ε is 3.7 + 17i along a, −3.2 + 16i along b and −3.6 + 24i along c."]}, "run_times": {"this_property": ["r²SCAN single point with independent-particle optics (8 atoms, 400 k-points, 200-point k-mesh for the optics, 143 bands, k·p interpolation between the k-points): 2.3 min on 4 vCPUs (AMD EPYC)."]}}